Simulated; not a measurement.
{"material": "LuCuSb2", "space_group": "P4/nmm (129)", "method": "Plane-wave PAW DFT in our DFT code, on a perfect, fully ordered crystal, which may really be disordered, or stable only at another pressure or temperature. The main method, r²SCAN, relaxed it at 0 K within its space group, and searched its primitive cell for a lower electronic or magnetic state. Its Fermi surface is in r²SCAN, PBEsol, LAK (the meta-GGA of Lebeda, Aschebrock and Kümmel), HSE06 and r²SCAN with spin–orbit coupling, all from that structure and any moments, with no further search. Spin–orbit coupling is left out unless it's named. The interpolated bands were cut into sheets at a row of energies, for a thermal mean at 295 K, and Chambers's formula was summed over the electrons' semiclassical orbits on them, without magnetic breakdown. Except in any section on phonons, the scattering isn't calculated. Every state is assumed to have either the same mean free path λ or the same relaxation time, whose size then cancels from the weak-field Hall coefficient. In r²SCAN, PBEsol, LAK, HSE06 and r²SCAN with spin–orbit coupling the sheets are the program's coarser ones, since the run with the usual ones failed. The Hall tensors for assumed scattering in r²SCAN, PBEsol, LAK, HSE06 and r²SCAN with spin–orbit coupling, at 295 K, and any bands' parts of them, come instead from further runs, in which our own code summed the weak-field limit of Chambers's formula over the sheets' triangles, with no orbits. Those sheets were cut at the usual accuracy.", "definitions": "The Hall tensor R is that of E = (R B) × J, and is negative for electrons. Its mean is a third of its trace. The Hall density is 1/|eR|, from that mean, and counts the carriers only for a single round pocket. ρλ is the resistivity times an equal path, and its mean is that of the mean conductivity. The Hall mobility is the size of the mean R over the mean resistivity, so in an anisotropic metal it mixes directions. It's left out where the anisotropy is extreme, or puts it above the mobility for every choice of axes. The ballistic conductance is per area of the named plane. x lies along a, y in the plane of a and b, and z at right angles to both.", "tests": "Our tests, as shares of a Hall tensor's largest component (or of 0.5e-10 m³/C, if that is more), for assumed scattering: in the main method, finer meshes and sheets moved about 4,000 metals' tensors at 0 K by a median 0.3%, about one in 100 by over 10%, and the worst by 56%. Our own sum over the triangles stands in for the orbits where the usual sheets failed, where ρλ differs over tenfold between directions, or where the tensors at 0 and 295 K lie very far apart. In PBEsol, VASP with BoltzTraP2 repeated 131 cells of up to 8 atoms within a median 2.5% for equal paths and 5% for equal times, though a tenth were over about 20% off, and the worst 73%. The finer settings moved the mean transverse magnetoresistance at 100 T nm by a median 0.3% of itself and up to 20%, where it's over 0.001%. HSE06's k-mesh is twice as coarse as the others', and neither it nor the phonons' meshes were tested.", "lab_check": "Our Hall coefficients missed their lab check, which was fixed beforehand for equal paths. In 15 nonmagnetic compounds at room temperature, two of them silicides and none an aluminide, the main method's differed from the measured ones by a median 59%, with one sign wrong, and 5 of 14 elements' signs were wrong too. For equal times the compounds' differed by 57%, with no sign wrong. With the phonons' own scattering they differed by 39%, with no sign wrong, in the 14 that gave a value. Most of the measurements are of films or were read off figures, and three doubtful ones were left out. Other studies of three of our worst misses, which we looked for only afterwards, differ from those used by up to tenfold and lie nearer to ours, so these figures may overstate our errors up to twofold.", "series": ["Crystals in P4/nmm with 2 Cu, 2+2 Sb and 2 X in the primitive cell: Hall coefficients"], "doubts": ["Some of these results are doubtful; see the notes after them."], "with_the_phonons'_scattering": "Its phonons weren't calculated, so its stability is unchecked too.", "Hall_coefficient_at_295_K_for_assumed_scattering_1e-10_m3_C": {"r²SCAN": {"equal_mean_free_paths": {"field along a": -0.714, "field along c": 1.66, "mean": 0.076}, "equal_relaxation_times": {"field along a": -4.84, "field along c": 0.701, "mean": -2.99}}, "PBEsol": {"equal_mean_free_paths": {"field along a": -0.156, "field along c": 1.41, "mean": 0.365}, "equal_relaxation_times": {"field along a": -4.09, "field along c": 0.598, "mean": -2.53}}, "LAK": {"equal_mean_free_paths": {"field along a": -0.239, "field along c": 1.71, "mean": 0.411}, "equal_relaxation_times": {"field along a": -4.05, "field along c": 0.659, "mean": -2.48}}, "HSE06": {"equal_mean_free_paths": {"field along a": -1.03, "field along c": 1.78, "mean": -0.092}, "equal_relaxation_times": {"field along a": -5.94, "field along c": 0.542, "mean": -3.78}}, "r²SCAN with spin–orbit coupling": {"equal_mean_free_paths": {"field along a": -4.59, "field along c": 2.42, "mean": -2.25}, "equal_relaxation_times": {"field along a": -8.41, "field along c": 0.524, "mean": -5.43}}}, "its_mean_for_equal_paths": {"sign": "The methods disagree on its sign.", "range_across_methods_1e-10_m3_C": 2.66, "as_percent_of_their_mean_size": 420.0, "equal_times_give_the_opposite_sign_in": ["r²SCAN", "PBEsol", "LAK"]}, "from_that_mean": {"r²SCAN with spin–orbit coupling": {"sign": "as of electrons", "Hall_density_1e22_per_cm3": 2.77, "Hall_density_per_atom": 0.608, "Hall_mobility_for_each_nm_of_path_cm2_V_s": 1.13}}, "by_band_in_r²SCAN_for_equal_paths": {"about": "The bands near the Fermi level, upwards in energy, but for those with next to no part. Two that a screw axis sticks together on a face of the zone count as one.", "bands": [{"percent_of_the_conductivity": 41.7, "part_of_the_mean_Hall_coefficient_1e-10_m3_C": 4.84}, {"percent_of_the_conductivity": 58.3, "part_of_the_mean_Hall_coefficient_1e-10_m3_C": -4.76}]}, "magnetoresistance": {"about": "The rise of the resistivity in a field, in % and to no finer than 0.001, for equal paths. It depends only on the field times the path. A mean is over fields and currents along x, y and z. These values have no lab check.", "transverse_mean": {"r²SCAN": {"100 T nm": 2.8, "1000 T nm": 61.0}, "PBEsol": {"100 T nm": 3.2, "1000 T nm": 65.0}, "LAK": {"100 T nm": 3.0, "1000 T nm": 62.0}, "HSE06": {"100 T nm": 2.6, "1000 T nm": 60.0}, "r²SCAN with spin–orbit coupling": {"100 T nm": 2.2, "1000 T nm": 56.0}}, "longitudinal_mean": {"r²SCAN": {"100 T nm": 1.9, "1000 T nm": 30.0}, "PBEsol": {"100 T nm": 2.0, "1000 T nm": 31.0}, "LAK": {"100 T nm": 2.0, "1000 T nm": 30.0}, "HSE06": {"100 T nm": 1.7, "1000 T nm": 30.0}, "r²SCAN with spin–orbit coupling": {"100 T nm": 1.3, "1000 T nm": 28.0}}, "in_r²SCAN_at_100_T_nm": {"field along x": {"current along x": 1.3, "current along y": 1.7, "current along z": 3.9}, "field along y": {"current along x": 1.7, "current along y": 1.3, "current along z": 3.9}, "field along z": {"current along x": 2.7, "current along y": 2.7, "current along z": 3.0}}}, "Fermi_surface": {"r²SCAN": {"rho_lambda_1e-16_ohm_m2": {"along a": 14.2, "along c": 40.9, "mean": 18.2}, "mean_speed_1e5_m_s": 10.4, "ballistic_conductance_1e15_S_m2": {"(001)": 0.221, "(100)": 0.504, "(110)": 0.445, "(101)": 0.473, "(111)": 0.432}}, "PBEsol": {"rho_lambda_1e-16_ohm_m2": {"along a": 14.2, "along c": 37.4, "mean": 17.9}, "mean_speed_1e5_m_s": 10.1, "ballistic_conductance_1e15_S_m2": {"(001)": 0.235, "(100)": 0.508, "(110)": 0.45, "(101)": 0.479, "(111)": 0.438}}, "LAK": {"rho_lambda_1e-16_ohm_m2": {"along a": 14.3, "along c": 39.7, "mean": 18.2}, "mean_speed_1e5_m_s": 10.6, "ballistic_conductance_1e15_S_m2": {"(001)": 0.225, "(100)": 0.502, "(110)": 0.443, "(101)": 0.472, "(111)": 0.43}}, "HSE06": {"rho_lambda_1e-16_ohm_m2": {"along a": 14.5, "along c": 41.9, "mean": 18.5}, "mean_speed_1e5_m_s": 11.3, "ballistic_conductance_1e15_S_m2": {"(001)": 0.216, "(100)": 0.495, "(110)": 0.438, "(101)": 0.465, "(111)": 0.425}}, "r²SCAN with spin–orbit coupling": {"rho_lambda_1e-16_ohm_m2": {"along a": 15.5, "along c": 44.9, "mean": 19.9}, "mean_speed_1e5_m_s": 9.74, "ballistic_conductance_1e15_S_m2": {"(001)": 0.206, "(100)": 0.463, "(110)": 0.408, "(101)": 0.434, "(111)": 0.396}}}, "at_0_K": {"Hall_coefficient_1e-10_m3_C": {"r²SCAN": {"equal_mean_free_paths": {"field along a": -0.966, "field along c": 1.19, "mean": -0.247}, "equal_relaxation_times": {"field along a": -4.91, "field along c": 0.674, "mean": -3.05}}}, "largest_change_of_a_component_with_finer_meshes_and_sheets_in_r²SCAN": {"equal_mean_free_paths": {"1e-10_m3_C": 0.004, "percent_of_the_largest_component": 0.3}, "equal_relaxation_times": {"1e-10_m3_C": 0.004, "percent_of_the_largest_component": 0.1}}}, "copper_calculated_likewise": {"Hall_coefficient_at_295_K_1e-10_m3_C": {"with_the_phonons'_scattering": {"r²SCAN": -0.399, "PBEsol": -0.389, "RPBE": -0.477}, "equal_mean_free_paths": {"r²SCAN": -0.357, "PBEsol": -0.358, "LAK": -0.35, "HSE06": -0.375}, "equal_relaxation_times": {"r²SCAN": -0.452, "PBEsol": -0.453, "LAK": -0.444, "HSE06": -0.472}}, "transverse_magnetoresistance_at_100_T_nm_percent": {"r²SCAN": 0.027, "PBEsol": 0.027, "LAK": 0.027, "HSE06": 0.028}}, "structure_in_r²SCAN": {"conventional_cell": {"lengths_A": [4.2386, 4.2386, 9.7777], "angles_deg": [90.0, 90.0, 90.0]}, "primitive_vectors_A": [[4.2386, 0.0, 0.0], [0.0, 4.2386, 0.0], [0.0, 0.0, 9.7777]], "fractional_sites": [["Lu", 0.5, 0.0, 0.2529], ["Lu", 0.0, 0.5, 0.7471], ["Cu", 0.0, 0.0, 0.0], ["Cu", 0.5, 0.5, 0.0], ["Sb", 0.0, 0.0, 0.5], ["Sb", 0.5, 0.5, 0.5], ["Sb", 0.5, 0.0, 0.8373], ["Sb", 0.0, 0.5, 0.1627]]}, "notes_on_the_results": {"doubts": ["The mean Hall coefficient's sign depends on the scattering: r²SCAN's for equal paths is the opposite of that for equal times, and so may be wrong.", "In r²SCAN its bands' parts of the mean Hall coefficient for equal paths nearly cancel, so unequal scattering could change even its sign.", "In r²SCAN its ρλ differs 2.9-fold between directions, so a polycrystal's Hall coefficient can lie far from this mean.", "In r²SCAN and PBEsol the Hall tensor's terms change sharply with energy, which our row of energies may not resolve, so at 295 K it may be 10% off or more."]}, "run_times": ["r²SCAN relaxation of the crystal, with a search for lower electronic states, in our DFT code (8 atoms): 178 s on 32 vCPUs (Intel Xeon).", "r²SCAN Fermi sheets at 295 K, with their orbits in a magnetic field, in our DFT code, in which at least one calculation stopped for want of memory: 84 s on 16 vCPUs (Intel Xeon).", "r²SCAN Fermi sheets at 295 K, with their orbits in a magnetic field, in our DFT code (8 atoms): 61 s on 16 vCPUs (Intel Xeon).", "r²SCAN Fermi sheets at 0 K, with their orbits in a magnetic field, in our DFT code, 2 runs (8 atoms): 27 to 71 s each on 16 vCPUs (Intel Xeon).", "PBEsol Fermi sheets at 295 K, with their orbits in a magnetic field, in our DFT code, in which at least one calculation stopped for want of memory: 87 s on 16 vCPUs (AMD EPYC).", "PBEsol Fermi sheets at 295 K, with their orbits in a magnetic field, in our DFT code (8 atoms): 30 s on 16 vCPUs (AMD EPYC).", "LAK Fermi sheets at 295 K, with their orbits in a magnetic field, in our DFT code, in which at least one calculation stopped for want of memory: 129 s on 16 vCPUs (Intel Xeon).", "LAK Fermi sheets at 295 K, with their orbits in a magnetic field, in our DFT code (8 atoms): 51 s on 16 vCPUs (Intel Xeon).", "HSE06 Fermi sheets at 295 K, with their orbits in a magnetic field, in our DFT code, in which at least one calculation stopped for want of memory: 138 s on 16 vCPUs (AMD EPYC).", "HSE06 Fermi sheets at 295 K, with their orbits in a magnetic field, in our DFT code (8 atoms): 51 s on 16 vCPUs (AMD EPYC).", "r²SCAN with spin–orbit coupling Fermi sheets at 295 K, with their orbits in a magnetic field, in our DFT code, in which at least one calculation stopped for want of memory: 84 s on 16 vCPUs (AMD EPYC).", "r²SCAN with spin–orbit coupling Fermi sheets at 295 K, with their orbits in a magnetic field, in our DFT code (8 atoms): 95 s on 16 vCPUs (Intel Xeon).", "r²SCAN Fermi sheets at 295 K, for the sum over their triangles, in our DFT code (8 atoms): 356 s on 16 vCPUs (Intel Xeon).", "PBEsol Fermi sheets at 295 K, for the sum over their triangles, in our DFT code, 2 runs (8 atoms): 38 to 122 s each on 16 vCPUs (AMD EPYC, Intel Xeon).", "LAK Fermi sheets at 295 K, for the sum over their triangles, in our DFT code, 2 runs (8 atoms): 24 to 170 s each on 16 vCPUs (AMD EPYC).", "HSE06 Fermi sheets at 295 K, for the sum over their triangles, in our DFT code, 2 runs (8 atoms): 275 to 619 s each on 16 vCPUs (AMD EPYC, Intel Xeon).", "r²SCAN with spin–orbit coupling Fermi sheets at 295 K, for the sum over their triangles, in our DFT code, 2 runs (8 atoms): 216 to 335 s each on 16 vCPUs (AMD EPYC, Intel Xeon)."]}